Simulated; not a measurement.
{"series": "The residual resistivity of Ir (fcc) with Zn on sites of Ir", "what_changes": "their number", "about": "These values are gathered from the members' own records, and the series may have further members that aren't given here. A pair of members is compared in the methods that have both. The methods disagree on it if two put it in opposite orders, each by more than any stated margin, and it's otherwise too close to tell if one is within that margin. Signs are counted likewise. A percentage is null where the mean size is within the margin. Agreement between methods doesn't show that they're right.", "quantities": [{"quantity": "the residual resistivity, in µΩ·cm", "methods_and_checks": ["The Kubo–Greenwood formula on plane-wave DFT in VASP, with our own extrapolation from an added scattering rate η to none, in three random supercells of about 200 sites, with their atoms at rest after relaxations by a learned potential and then PBEsol. The cells' scatter leaves a value unsure by several per cent or more, in all the methods alike, so close members' order is unsure. We didn't calculate whether a crystal would hold so much disorder. We compared about 680 of our results with about 3 defects for each 100 sites, in PBEsol, with the dilute limit by another method and program, which they needn't match exactly. In hosts with ample carriers, about 530 defects with no spin gave a median of 0.99 times that limit, with four fifths between 0.78 and 1.22 times, and all between 0.3 and 2.5. Another 70 weak scatterers, whose limit is under 5 µΩ·cm, gave 0.8 to 2.3 times, and 34 that were run with spin 0.2 to 1.9. In semimetals and other hosts with few carriers, 46 gave 0.1 to 3.3 times. That leaves out the cases that we call unresolved and ten whose guests lay in another place, and no larger amount was compared. The functionals share these errors, so their spread is no bound on them. This method narrowly passed its lab check on crystals. r²SCAN (or PBEsol, for three with moments) was off by a factor of 1.32 on average, where our limit for passing is 1.35, against the measured residual resistivities of 21 crystals with 2 to 26% of vacancies or solutes. It gave 0.6 to 1.3 times the measured value, but 3.5 times for one nitride whose perfect crystal is unstable. It put in the right order all ten pairs that differ only in amount, and whose measured values differ by over 20%. None had interstitials or exchanged atoms, and none was of NiAl, TiN, Ru, Mo, Rh or Ir."], "members": [{"member": "2.9 for each 100 of all its sites", "r²SCAN": 11.2, "PBEsol": 11.3, "LDA": 11.2}, {"member": "5.8 for each 100 of all its sites", "r²SCAN": 23.6, "PBEsol": 23.4, "LDA": 23.2}, {"member": "12.0 for each 100 of all its sites", "r²SCAN": 50.3, "PBEsol": 48.7, "LDA": 48.2}], "agreement": {"margin": 2.0, "all methods": {"on_each_member's_sign": {"agree": 3, "disagree": 0}, "on_each_pair's_order": {"agree": 3, "disagree": 0}}, "PBEsol against r²SCAN": {"on_each_member's_sign": {"agree": 3, "disagree": 0}, "on_each_pair's_order": {"agree": 3, "disagree": 0}, "mean_difference": -0.567, "mean_absolute_difference_as_percent_of_the_mean_size": 2.2, "mean_absolute_difference_in_changes_between_members_as_percent_of_their_mean_size": 4.3}, "LDA against r²SCAN": {"on_each_member's_sign": {"agree": 3, "disagree": 0}, "on_each_pair's_order": {"agree": 3, "disagree": 0}, "mean_difference": -0.833, "mean_absolute_difference_as_percent_of_the_mean_size": 2.9, "mean_absolute_difference_in_changes_between_members_as_percent_of_their_mean_size": 5.4}}}]}